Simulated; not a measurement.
{"formula": "RbCdBr3", "space_group": "Pnma", "property": "dielectric response", "method": {"name": "r²SCAN perturbation theory for the field, and r²SCAN+rVV10 finite displacements for the vibrations, at 0 K", "program": "dft", "known_error": "In our tests against measurements, in r²SCAN, electronic permittivities of main-group and closed-shell compounds were typically 4% too high (65 crystals), and static ones under 20 were 4% off (85, mostly measured at room temperature)."}, "notes": ["The indices and the reflectance, at normal incidence, hold well below the gap and above the vibrations, and the polarisability is by Clausius and Mossotti's relation. A single permittivity is a mean over directions, and the single index and the reflectance follow from the mean electronic permittivity. The principal indices are listed lowest first, and the birefringence is their spread.", "Tensors have x along a and y in the plane of a and b, and a Born tensor is that of the atom at its site's listed position, with a row for each direction of the field. An element's sites are numbered in the structure's order.", "The listed frequencies are harmonic, at Γ and transverse, with each degenerate set given once. Stability away from Γ wasn't calculated.", "The remaining notes are on the crystal's structure and ground state.", "The gap of a halide in r²SCAN+rVV10 is typically 25 to 35% too narrow, by our tests."], "caution": "The crystal's structure or ground state is in some doubt; see the notes after the results.", "structure": {"cell": {"a": 9.397, "b": 4.197, "c": 15.585}, "sites": [["Rb", "4c", 0.0719, 0.25, 0.1733], ["Cd", "4c", 0.3358, 0.25, 0.9433], ["Br", "4c", 0.2133, 0.25, 0.7893], ["Br", "4c", 0.3324, 0.25, 0.5047], ["Br", "4c", 0.4722, 0.25, 0.1031]], "relaxed_in": "r²SCAN+rVV10", "starting_structure": "a calculated one from the Materials Project"}, "values": {"static_permittivity": 7.31, "electronic_permittivity": 3.41, "ionic_permittivity": 3.9, "refractive_index": 1.85, "principal_refractive_indices": [1.828, 1.836, 1.879], "birefringence": 0.051, "reflectance_below_the_gap": 0.089, "electronic_polarisability_Å3_per_formula_unit": 16.4, "static_permittivity_tensor": [[7.24, 0, 0], [0, 8.7, 0], [0, 0, 5.99]], "electronic_permittivity_tensor": [[3.37, 0, 0], [0, 3.53, 0], [0, 0, 3.34]], "born_charges_e": [{"site": "Rb", "mean": 1.27, "tensor": [[1.34, 0, -0.06], [0, 1.1, 0], [0.1, 0, 1.37]]}, {"site": "Cd", "mean": 2.39, "tensor": [[2.2, 0, 0.23], [0, 2.82, 0], [0.26, 0, 2.15]]}, {"site": "Br1", "mean": -1.14, "tensor": [[-1.12, 0, -0.18], [0, -0.93, 0], [-0.2, 0, -1.38]]}, {"site": "Br2", "mean": -1.26, "tensor": [[-1.17, 0, -0.26], [0, -1.63, 0], [-0.22, 0, -0.99]]}, {"site": "Br3", "mean": -1.25, "tensor": [[-1.25, 0, -0.16], [0, -1.36, 0], [-0.14, 0, -1.15]]}], "infrared_active_frequencies_cm-1": [26, 42, 47, 48, 56, 58, 77, 80, 91, 93, 93, 97, 100, 108, 109, 111, 128, 133, 142, 145, 162, 180], "permittivity_that_each_adds": [0.02, 0.09, 0.08, 0.2, 0.07, 0.07, 0.43, 0.04, 0.26, 0.05, 0.29, 0.12, 0.33, 0.23, 0.92, 0.0, 0.28, 0.04, 0.09, 0.02, 0.23, 0.01], "other_optical_frequencies_cm-1": [27, 33, 38, 41, 42, 48, 49, 64, 66, 67, 67, 67, 73, 73, 74, 74, 79, 82, 83, 85, 87, 90, 103, 106, 109, 110, 115, 124, 125, 137, 138, 145, 145, 170, 179], "highest_polar_longitudinal_frequency_cm-1": 185}, "ground_state": {"method": "r²SCAN+rVV10", "program": "dft", "energy_above_hull_meV_per_atom": 0, "magnetic_order": "none"}, "notes_on_the_results": {"notes": ["Of the 3.90 that the ions add to the mean permittivity, 0.92 comes from the vibration at 109 cm⁻¹ (kinetic energy 61% Br and 38% Cd), 0.43 from that at 77 cm⁻¹ (88% Br) and 0.33 from that at 100 cm⁻¹ (81% Br). The lowest vibration that adds 0.1 or more is at 48 cm⁻¹ (57% Br, 27% Rb and 16% Cd), and adds 0.20. The polar vibrations' mean frequency, weighted by what each adds and taken over inverse squares, is 84 cm⁻¹. That leaves out those under 42 cm⁻¹, which together add only 0.02.", "The lowest optical vibration's kinetic energy is 58% Br and 37% Cd, and the highest one's 54% Cd and 46% Br.", "The structure's symmetry forbids piezoelectricity.", "The remaining notes are on the crystal's structure and ground state.", "Learned potentials relaxed some other structures of this formula and put them higher, and DFT didn't calculate them, so one may still be lower."]}, "run_times": {"this_property": ["r²SCAN+rVV10 finite-difference Γ-point phonons with their ground state (20 atoms, 16 k-points): 2.0 min on 16 vCPUs (Intel Xeon).", "r²SCAN DFPT permittivity and Born charges with their ground state (20 atoms, 16 k-points, further k-points of its own for the field's response): 24 s on 16 vCPUs (AMD EPYC).", "Together these used 39 vCPU-minutes."]}}